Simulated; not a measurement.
{"formula": "BaMn2As2", "space_group": "I4/mmm", "property": "effective masses", "method": {"name": "r²SCAN without spin–orbit coupling or phonons, as the bare bands' conductivity masses, averaged over each edge's carriers at 300 K", "program": "The DFT code and BoltzTraP2 26.3.1", "known_error": "We have no test on magnets, whose masses depend strongly on the functional."}, "notes": ["A carrier's mass is the harmonic mean over directions.", "The distance to the next band is the least at one k-point, among the states within 0.1 eV of the edge.", "The moments are held in their order, which a real crystal may have lost at 300 K. Another order, even of nearly the same energy, can halve or double a heavy mass.", "Coordinates of k are in the reciprocal axes of the conventional cell.", "The remaining notes are on the crystal's structure and ground state.", "r²SCAN can choose the wrong magnetic order, or give one to a crystal that really has none."], "caution": "Some of these results are doubtful; see the notes after them.", "structure": {"cell": {"a": 4.163, "c": 13.487}, "sites": [["Ba", "2a", 0, 0, 0], ["Mn", "4d", 0, 0.5, 0.25], ["As", "4e", 0, 0, 0.3593]], "relaxed_in": "r²SCAN", "starting_structure": "a calculated one from the Materials Project"}, "values": {"electron_mass_mₑ": 0.38, "electron_masses_by_direction_mₑ": {"in the ab plane": 0.29, "along c": 0.97}, "electron_density_of_states_mass_mₑ": 0.64, "effective_density_of_conduction_states_at_300_K_per_cm3": 1.3e+19, "conduction_bottom_at": "near k = (0, 0, 0.65)", "distance_to_the_next_conduction_band_of_its_spin_eV": 0.05, "hole_mass_mₑ": 0.95, "hole_masses_by_direction_mₑ": {"in the ab plane": 1.9, "along c": 0.48}, "hole_density_of_states_mass_mₑ": 1.7, "effective_density_of_valence_states_at_300_K_per_cm3": 5.5e+19, "valence_top_at": "Γ", "distance_to_the_next_valence_band_of_its_spin_eV": 0.09}, "ground_state": {"method": "r²SCAN", "program": "dft", "energy_above_hull_meV_per_atom": 0, "magnetic_order": "antiferromagnetic"}, "notes_on_the_results": {"notes": ["HSE06 puts the conduction bottom near k = (0, 0, 0.88), so the electrons' masses may differ from these.", "The gap of these bands, 0.59 eV, is well under HSE06's, 1.05, but HSE06 can overstate the gaps of such compounds, so either may be the nearer.", "The real crystal may be a metal, without these band edges.", "The remaining notes are on the crystal's structure and ground state.", "Without a U, the gap in r²SCAN of a compound with moments on an open d shell can be several times too narrow."]}, "run_times": {"this_property": ["r²SCAN single point with band energies, 2 runs (5 atoms, 400 k-points, spin-polarised): 23 s (bands at 2 k-points) and 30 s (bands at 60 k-points) on 4 vCPUs (AMD EPYC).", "r²SCAN single point with band energies, 5 runs (5 atoms, 400 k-points, spin-polarised): from 11 s (bands at 203 k-points) to 28 s (bands at 215 k-points) on 16 vCPUs, summing to 90 s.", "BoltzTraP2, band interpolation and Boltzmann transport (5 atoms, 10 bands, 683 irreducible k-points): 30 s on 4 vCPUs (AMD EPYC).", "Together these used 30 vCPU-minutes."]}}